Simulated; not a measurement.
{"formula": "TlSr2MnO5", "space_group": "P4/mmm", "property": "orbital make-up of the electronic states", "method": {"name": "r²SCAN+U (U = 1.7 eV on Mn), with Löwdin's projections of the states", "program": "our DFT code", "known_error": "In our tests on eleven compounds of Cr to Ni, VASP's U, which acts on other orbitals than our DFT code's, gave the d states 1 to 9 points more of the valence edge, in one made the lowest empty state another band's, and moved the d states' centre up by up to 0.4 eV and the anion's p down by up to 0.6 in the five where those were compared, while another choice of orbitals often changes a share by 10 to 60% of itself."}, "notes": ["Our DFT code projects the states on free atoms' orbitals, made orthogonal by Löwdin's method, and our own script averages over energy, so counts and shares are approximate.", "A shell's centre is the mean energy of the middle 80% of its filled states, over all its element's atoms, and its marks are the means around their 10% and 90% points. Its count includes its share of the bonds, so a formally empty shell has one too.", "What a shell has below the lowest energy that is counted, as in the 2s bands of N, O and F, is left out, so its count can be short.", "Energies are from the valence-band top, and states are counted down to −12 eV, or −17 for Tl 6s. A shell may have gaps between its marks, so its centre is a mean and needn't be a level. Weight in a distant band can pull a mark far out, and the centre too.", "The U lowers the filled states of the shell that it acts on and raises the empty ones, so these figures depend on its size.", "The shares of the highest filled and the lowest empty state are means over any states that are degenerate with them. Those within 0.3 eV can differ, since a flatter band nearby can outweigh that state.", "The rest of the states lies in shells that aren't named, such as most elements' outer s, or in no orbital, as between the atoms. Most metals' empty p shells aren't projected on, so their neighbours' counts and shares take in part of that weight.", "The empty d shell of Sr is projected on for the shares, and not for the counts.", "The d shell of Sr is wide enough to take in part of the neighbours' states, so its weight in the filled states can be too high.", "These states are calculated without spin–orbit coupling, which would split Tl 6p.", "The remaining notes are on the crystal's structure and ground state.", "In our tests on oxides, the gap in r²SCAN with a U missed measured ones by 0.5 eV on average, and was about as often too wide as too narrow.", "r²SCAN+U can choose the wrong magnetic order, or give one to a crystal that really has none."], "caution": "The crystal's structure or ground state is in some doubt; see the notes after the results.", "values": {"filled_shells": {"Tl 6s": {"electrons_per_atom": 1.0, "centre_eV": -5.45, "lower_mark_eV": -6.0, "upper_mark_eV": -3.0}, "Tl 6p": {"electrons_per_atom": 0.8, "centre_eV": -2.67, "lower_mark_eV": -4.6, "upper_mark_eV": -1.2}, "Mn 3d": {"electrons_per_atom": 4.9, "centre_eV": -3.64, "lower_mark_eV": -5.6, "upper_mark_eV": -0.9}, "O 2p": {"electrons_per_atom": 5.1, "centre_eV": -2.32, "lower_mark_eV": -5.1, "upper_mark_eV": -0.9}}, "shares_within_0.3_eV_of_the_valence_band_top_percent": {"O 2p": 67, "Mn 3d": 23, "Tl 6s": 3, "Tl 6p": 2, "Sr 4d": 1, "the rest": 5}, "shares_within_0.3_eV_of_the_conduction_band_bottom_percent": {"O 2p": 37, "Mn 3d": 22, "Tl 6s": 21, "Tl 6p": 2, "Sr 4d": 1, "the rest": 17}, "shares_of_the_highest_filled_state_percent": {"O 2p": 68, "Mn 3d": 23, "Tl 6s": 1, "Tl 6p": 1, "Sr 4d": 1, "the rest": 6}, "shares_of_the_lowest_empty_state_percent": {"O 2p": 40, "Tl 6s": 27, "Mn 3d": 9, "Sr 4d": 2, "the rest": 21}}, "structure": {"cell": {"a": 3.745, "c": 8.821}, "sites": [["Tl", "1a", 0, 0, 0], ["Sr", "2h", 0.5, 0.5, 0.2844], ["Mn", "1b", 0, 0, 0.5], ["O", "1c", 0.5, 0.5, 0], ["O", "2e", 0, 0.5, 0.5], ["O", "2g", 0, 0, 0.2378]], "relaxed_in": "r²SCAN+U (U = 1.7 eV on Mn)", "starting_structure": "a calculated one, made by putting other elements into a structure from the Materials Project or the Crystallography Open Database and relaxing it with the learned potential PET-OMat"}, "ground_state": {"method": "r²SCAN+U", "program": "our DFT code", "energy_above_hull_meV_per_atom": 41, "magnetic_order": "antiferromagnetic"}, "notes_on_the_results": {"notes": ["The remaining notes are on the crystal's structure and ground state.", "The electrons with a U may settle in several states, and this is the lowest that a search found in this cell."]}, "run_times": {"this_property": ["Our DFT code, r²SCAN+U single point with density of states, 2 runs (18 atoms, 5×5×5 k-mesh, 11×11×11 k-mesh for the density of states, spin-polarised): 41 to 48 s each on 16 vCPUs (Intel Xeon).", "Of these, the runs added for the analysis of the shells (methods run: r²SCAN+U) used 11 vCPU-minutes.", "Of these, the runs added for the analysis of the band edges (methods run: r²SCAN+U) used 13 vCPU-minutes.", "A calculation may also rest on runs that weren't added for it."]}}